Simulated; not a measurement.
{"property": "migration barrier, by several methods", "host": "ZrO2", "host_structure": "tetragonal", "defect": "interstitial H", "charge": -1, "unpaired_electrons": 0, "definition": "The highest point of the lowest path that was found on which the guest can travel without end in at least one direction, counted from the defect's lowest form (a form is a relaxed local minimum), at a fixed charge and spin. As for diffusion in equilibrium, the path needn't pass through that form, though a guest that starts there has to get out of it first. The guest may take a host atom's site while that atom stays beside it (within 3.3 Å for the lowest form, unless the path has a lower one, and about 4.7 Å on the way, or 0.3 Å more in the larger cell). It leaves out the energy to form the defect, and any trapping at others. That path is r²SCAN's, for travel in all three dimensions. A rough first look in r²SCAN tried the charges +1 and −1. This one was taken as the lowest of those over part of the gap. It needn't be the stable one at a given Fermi level.", "in_every_method": "The structures are r²SCAN's, in fixed supercells on the host's r²SCAN lattice, and the other methods' values are at those. A method shares the doubts of those that it builds on. There is no zero-point, thermal or spin–orbit term, and the two functionals have no added dispersion term. The values are for supercells with no spin polarisation, and a state with opposite moments on two parts of the defect can be lower. A charged cell has a uniform background, and no correction, which would nearly cancel in a barrier.", "check_against_measurements": "The only measured barriers of interstitials in oxides were of H, Li and He in TiO₂, SnO₂ and In₂O₃. The methods agreed far better with each other than with those. The search can miss a lower form or path, which no later method would mend, and a measured barrier can include trapping or be along a harder direction.", "methods": [{"method": "r²SCAN", "program": "dft", "how": "Plane-wave PAW DFT, on the host's r²SCAN lattice, with the supercell fixed and all atoms free. Forms were relaxed from many starts and joined by climbing-image elastic bands, in r²SCAN at 420 eV, in 96 sites with one mean-value k-point. The search then went on from its low forms and hops in 216 sites with the Γ point. In all it took 41 relaxations and 35 bands in r²SCAN. r²SCAN's barrier is from single points on the deciding structures, at 520 eV with one mean-value k-point. Those runs were made earlier, and aren't among the times below.", "known_error": "It missed 5 measured barriers in oxides by 0.42 eV on average (at worst 1.16 too low).", "barrier_eV": 1.12}, {"method": "HSE06", "program": "dft", "how": "r²SCAN's value, plus the change from r²SCAN to HSE06 in self-consistent single points, in 96 sites at 520 eV with one mean-value k-point.", "known_error": "It missed 5 measured barriers in oxides by 0.44 eV on average (at worst 1.17 too low).", "barrier_eV": 1.07}, {"method": "RPA+ on r²SCAN's orbitals", "program": "dft", "how": "r²SCAN's value, plus the change from r²SCAN to exact exchange with random-phase correlation and a local short-range correction, evaluated once on r²SCAN's orbitals. That is for the whole cell of 96 sites at 500 eV, without the cores' correlation, at the one k-point (½, ½, 0).", "known_error": "It missed 5 measured barriers in oxides by 0.47 eV on average (at worst 1.16 too low). Another k-point moved its change by up to 0.24 eV in a test with a small gap, and by 0.03 or less in four others.", "barrier_eV": 1.15, "each_run_with_its_scf": ["26.2 minutes on 32 vCPUs, with 26 GiB", "24.8 minutes on 32 vCPUs, with 26 GiB"]}, {"method": "RPA+ on HSE06's orbitals", "program": "dft", "how": "HSE06's value, plus the change from HSE06 to exact exchange with random-phase correlation and a local short-range correction, evaluated once on HSE06's orbitals. That is for the whole cell of 96 sites at 500 eV, without the cores' correlation, at the one k-point (½, ½, 0).", "known_error": "It missed 5 measured barriers in oxides by 0.47 eV on average (at worst 1.16 too low). Other k-points moved its change by up to 0.05 eV in five hops in Si and Ge.", "barrier_eV": 1.14, "each_run_with_its_scf": ["39.6 minutes on 32 vCPUs, with 38 GiB", "33.7 minutes on 32 vCPUs, with 38 GiB"]}, {"method": "CCSD(T) embedded in RPA+", "program": "dft", "how": "The value in RPA+ on HSE06's orbitals, plus the change when coupled cluster with singles, doubles and perturbative triples replaces it for 82 electrons on and around 1 H, 5 O and 5 Zr, in the same cell and at the same k-point. It keeps about 8 to 11 virtual natural orbitals for each occupied one, with an MP2 correction for more. The rest of the crystal stays in RPA+.", "known_error": "It missed 5 measured barriers in oxides by 0.46 eV on average (at worst 1.13 too low). A larger region or more virtual orbitals moved it by up to 0.03 eV in five simple closed-shell hops.", "barrier_eV": 1.23, "each_run_with_its_scf_and_rpa": ["116.6 minutes on 60 vCPUs, with 48 GiB", "112.6 minutes on 60 vCPUs, with 48 GiB"]}], "warnings_in_those_runs": {"correlation_precision": "With these settings, the correlated method runs partly below double precision."}, "structures": {"about": "r²SCAN's places in the smaller cell, in Å, of the atoms near the change, at the minimum and then at the saddle, where like atoms are paired by nearness. The saddle needn't lie beside the minimum, so the arrows needn't show a single hop, and an atom's periodic image may be nearer to the guest than the place that is shown. A star marks CCSD(T)'s region.", "unit_cell_ang": [[3.601, 0.0, 0.0], [0.0, 3.601, 0.0], [0.0, 0.0, 5.227]], "supercell_ang": [[0.0, 0.0, 10.454], [7.202, 7.202, 5.227], [-7.202, 7.202, -5.227]], "atoms": ["H* 0.00 0.00 0.00 → -0.54 0.90 -1.24", "O* 0.32 1.77 -1.52 → 1.14 1.95 -1.87", "Zr* 0.41 0.00 -2.55 → 0.48 0.10 -2.61", "Zr* -1.29 1.65 0.08 → -1.55 1.70 0.13", "Zr* 0.37 3.61 -2.55 → 0.37 3.65 -2.62", "O* -1.89 -0.01 -1.00 → -2.21 -0.15 -0.61", "Zr* -1.29 -1.65 0.09 → -1.45 -1.85 0.13", "Zr* 2.19 1.79 0.07 → 2.20 1.85 -0.03", "O* -1.43 0.00 1.71 → -1.44 0.08 1.74", "O* 0.43 1.94 1.18 → 0.38 1.75 0.92", "O* 0.44 -1.95 1.18 → 0.36 -1.77 1.14", "O 0.32 -1.78 -1.52 → 0.20 -1.68 -1.47", "O 2.09 3.58 -0.96 → 2.43 3.73 -0.91", "O 2.27 0.00 -1.00 → 2.24 -0.05 -0.99", "O 0.38 1.81 -4.11 → 0.37 1.72 -4.23", "O -1.39 0.00 -3.55 → -1.45 0.04 -3.40", "O -1.46 3.53 -0.96 → -1.27 3.48 -1.02", "O 2.18 3.61 -3.58 → 2.18 3.67 -3.64", "O 2.17 0.00 1.63 → 2.20 -0.02 1.63", "Zr 0.41 0.00 2.68 → 0.41 -0.02 2.67", "Zr 2.19 -1.79 0.06 → 2.16 -1.76 0.09", "O 2.17 0.00 -3.59 → 2.29 -0.04 -3.66", "O -3.47 1.84 -1.60 → -3.31 1.85 -1.49", "O 3.97 1.83 -1.54 → 4.06 1.80 -1.53", "Zr -3.28 0.00 -2.59 → -3.27 -0.05 -2.46", "O -1.44 3.58 -3.59 → -1.43 3.57 -3.63"]}, "run_times": ["r²SCAN single point, in the DFT code, 2 runs (97 atoms): 10 s each on 16 vCPUs (AMD EPYC).", "HSE06 single point, in the DFT code, 2 runs (97 atoms): 59 to 60 s each on 16 vCPUs (AMD EPYC).", "RPA+ single point on r²SCAN's orbitals, in the DFT code, 2 runs (97 atoms): 1,490 to 1,572 s each on 32 vCPUs (AMD EPYC).", "RPA+ single point on HSE06's orbitals, in the DFT code, 2 runs (97 atoms): 2,026 to 2,377 s each on 32 vCPUs (AMD EPYC).", "CCSD(T) within RPA+ single point on HSE06's orbitals, in the DFT code, 2 runs (97 atoms): 6,756 to 6,996 s each on 60 vCPUs (Intel Xeon)."]}